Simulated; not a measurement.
{"material": "amorphous Fe₆₂B₂₆Mo₁₂", "nominal_atomic_percent": {"B": 26.0, "Fe": 62.0, "Mo": 12.0}, "how_its_cells_were_made": "The learned potential PET-OMat-S 1.0 cooled 4 melts of about 100 atoms (starting temperature 2700 to 3400 K) at 75 to 94 K/ps, with its pressure corrected to DFT's, to 45% of their starting temperature, and then to 300 K in a few ps. VASP, in r²SCAN at one k-point, with collinear spin from a ferromagnetic start, then relaxed each glass's atoms and volume at 0 K. So fast a quench leaves more disorder than a real glass has, and the composition may really crystallise or unmix.", "cell": "Number 4 of 4. One cell's values scatter about the glass's.", "atoms_in_the_cell": {"B": 26, "Fe": 62, "Mo": 12}, "structure": {"method": "A learned potential's quench, relaxed in r²SCAN by VASP.", "cubic_cell_side_angstrom": 10.209, "positions_angstrom": {"B": [[2.42, 0.52, 3.87], [4.29, 8.77, 2.24], [5.07, 8.65, 9.62], [2.61, 7.49, 4.6], [0.01, 9.69, 2.1], [0.12, 2.78, 2.17], [7.35, 0.74, 0.52], [0.99, 2.22, 7.07], [4.41, 4.93, 1.7], [1.53, 7.46, 9.62], [6.86, 4.13, 3.93], [5.49, 1.8, 7.05], [8.45, 6.32, 8.95], [6.02, 5.83, 6.64], [0.03, 0.31, 9.18], [1.47, 3.44, 5.86], [7.13, 6.53, 2.46], [5.45, 1.35, 0.49], [1.48, 7.12, 5.84], [1.77, 3.24, 2.29], [9.03, 6.88, 4.95], [1.88, 6.61, 2.13], [7.31, 8.03, 1.54], [5.2, 9.19, 5.63], [3.0, 3.63, 9.22], [7.98, 8.93, 7.47]], "Fe": [[0.79, 6.62, 3.91], [2.68, 2.61, 4.13], [2.84, 4.8, 3.06], [1.13, 3.33, 0.3], [7.65, 4.46, 5.95], [8.4, 6.33, 0.77], [8.15, 10.13, 2.73], [9.95, 7.98, 6.42], [5.94, 9.56, 1.12], [8.0, 8.79, 5.22], [6.2, 0.43, 4.03], [9.58, 2.89, 5.95], [0.37, 7.47, 1.21], [8.58, 4.38, 8.22], [7.74, 2.09, 7.34], [8.77, 9.16, 0.7], [8.92, 7.82, 3.03], [5.98, 3.73, 7.53], [1.38, 4.11, 7.96], [3.23, 8.12, 6.5], [4.41, 1.2, 5.24], [0.12, 5.55, 9.51], [4.18, 0.65, 2.52], [3.25, 2.84, 6.87], [0.57, 3.89, 4.03], [7.03, 6.41, 4.79], [1.15, 9.16, 4.95], [1.7, 6.53, 7.78], [5.81, 7.98, 7.31], [0.47, 5.04, 1.91], [0.26, 0.98, 3.64], [6.66, 0.13, 6.52], [9.75, 2.44, 8.76], [1.16, 9.57, 0.33], [3.73, 7.44, 8.8], [3.74, 0.16, 10.17], [3.07, 8.22, 0.68], [8.55, 2.87, 3.32], [5.41, 5.58, 3.4], [8.45, 0.96, 4.96], [8.71, 5.34, 3.37], [4.11, 0.11, 7.46], [8.26, 0.28, 8.95], [9.48, 1.34, 0.89], [2.12, 0.81, 6.01], [3.71, 9.21, 4.33], [1.89, 8.85, 2.73], [6.01, 0.19, 8.91], [1.75, 1.17, 1.78], [6.68, 1.85, 2.11], [7.98, 6.8, 7.05], [4.91, 4.28, 5.36], [4.68, 6.88, 5.28], [4.59, 2.25, 8.89], [4.92, 4.54, 9.87], [8.96, 3.8, 0.76], [2.57, 5.3, 5.48], [7.12, 8.06, 9.42], [6.61, 2.47, 5.22], [6.49, 5.77, 8.76], [3.63, 7.0, 2.92], [5.04, 3.0, 3.34]], "Mo": [[7.04, 2.74, 9.74], [3.69, 2.88, 1.08], [2.64, 5.61, 0.28], [5.4, 6.87, 0.93], [1.97, 1.51, 8.95], [3.95, 5.23, 7.71], [6.04, 8.29, 3.43], [9.69, 8.14, 8.84], [6.64, 4.41, 1.56], [1.76, 9.21, 8.09], [9.89, 0.3, 6.95], [10.16, 5.41, 6.16]]}}, "density": {"method": "The volume that VASP's r²SCAN gave after the learned potential's quench.", "known_error": "Against 31 measured amorphous metals it was 3% high on average, and its root-mean-square error in a change was 9%.", "g_per_cm3": 7.64}}